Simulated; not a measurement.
{"series": "Wet etching by HF, with 3 further water molecules: Si(OH)₃ bound to a metal through O", "what_changes": "the group that leaves", "about": "These values are gathered from the members' own records, and the series may have further members that aren't given here. A pair of members is compared in the methods that have both. The methods disagree on it if two put it in opposite orders, each by more than any stated margin, and it's otherwise too close to tell if one is within that margin. Signs are counted likewise. A percentage is null where the mean size is within the margin. Agreement between methods doesn't show that they're right.", "quantities": [{"quantity": "the free-energy barrier at 25 °C, in kJ/mol, as the largest rise from the separate reactants, their complex or an intermediate", "methods_and_checks": ["Each cluster is a free molecule, whose name gives the bond that breaks after a dash, or as atoms 1 and 2 of its SMILES, and one step's rate isn't a film's etch rate. The functionals' values are def2-TZVPD single points by PySCF 2.15.1, in SMD water unless another continuum is named, on B3LYP-D4's structures, which a learned potential proposed, and with B3LYP-D4's vibrations. Any CCSD(T) is Psi4 1.11's DLPNO, with MP2's correction to the basis limit and ωB97M-V's solvation. The separate reactants are the cluster alone, and the etchant with its waters, each at 1 mol/L but for water, which is pure. Every method's barrier is along the path whose top is the lowest found by ωB97M-V, though it may start from a minimum beside that path, and every method's highest free energy is on that same path, which needn't be the lowest by the other methods. These calculations missed their check against measurements. ωB97M-V's barriers are 13 kJ/mol (17%) off on average for molecules in water, and order 49 of 53 clearly different pairs rightly, but its differences are about as far off as the measured ones are large. Against films' etch rates it's 27 kJ/mol (30%) off for Si, Ge and their compounds, and 44 (54%) too low for metals' oxides. It orders only 24 of 35 clear pairs of films rightly, and wrongly makes nitride faster than silica in dilute HF, and Ge slower than Si in H₂O₂.", "A metal starts with at most four neighbours here, fewer than it has in many solids, and so may react far more easily than its film. Its levels include its uptake of water, which is taken to be fast, so they aren't like for like with a nonmetal's. It can take up only the case's own few waters, which it shares with any second metal, so it may still have too few."], "members": [{"member": "Si(OH)₃–OAl(OH)₂(H₂O)", "note": "Associative.", "ωB97M-V": 44.0, "PBE0-D3(BJ)": 54.0, "r²SCAN-D4": 41.4, "LC-ωPBE-D3(BJ)": 45.9, "ωB97M-V in C-PCM": 52.6}, {"member": "Si(OH)₃–OAl(OH)₃⁻", "note": "Associative.", "ωB97M-V": 62.6, "PBE0-D3(BJ)": 64.1, "r²SCAN-D4": 55.2, "LC-ωPBE-D3(BJ)": 59.9, "ωB97M-V in C-PCM": 66.3}, {"member": "Si(OH)₃–OGa(OH)₂(H₂O)", "note": "Associative.", "ωB97M-V": 54.7, "PBE0-D3(BJ)": 39.8, "r²SCAN-D4": 44.0, "LC-ωPBE-D3(BJ)": 45.3, "ωB97M-V in C-PCM": 59.0}, {"member": "Si(OH)₃–OTi(OH)₃", "note": "Associative.", "ωB97M-V": 37.9, "PBE0-D3(BJ)": 44.7, "r²SCAN-D4": 42.5, "LC-ωPBE-D3(BJ)": 40.2, "ωB97M-V in C-PCM": 37.5}, {"member": "Si(OH)₃–OZr(OH)₃", "note": "Associative.", "ωB97M-V": 64.8, "PBE0-D3(BJ)": 69.8, "LC-ωPBE-D3(BJ)": 67.3}, {"member": "Si(OH)₃–OHf(OH)₃", "note": "Associative.", "ωB97M-V": 63.5, "PBE0-D3(BJ)": 61.9, "r²SCAN-D4": 53.7, "LC-ωPBE-D3(BJ)": 61.1, "ωB97M-V in C-PCM": 55.6}, {"member": "Si(OH)₃–OSn(OH)₃", "note": "Associative.", "ωB97M-V": 46.3, "PBE0-D3(BJ)": 46.3, "r²SCAN-D4": 39.6, "LC-ωPBE-D3(BJ)": 45.8}]}, {"quantity": "the path's highest free energy above the separate reactants at 25 °C, in kJ/mol", "methods_and_checks": ["Each cluster is a free molecule, whose name gives the bond that breaks after a dash, or as atoms 1 and 2 of its SMILES, and one step's rate isn't a film's etch rate. The functionals' values are def2-TZVPD single points by PySCF 2.15.1, in SMD water unless another continuum is named, on B3LYP-D4's structures, which a learned potential proposed, and with B3LYP-D4's vibrations. Any CCSD(T) is Psi4 1.11's DLPNO, with MP2's correction to the basis limit and ωB97M-V's solvation. The separate reactants are the cluster alone, and the etchant with its waters, each at 1 mol/L but for water, which is pure. Every method's barrier is along the path whose top is the lowest found by ωB97M-V, though it may start from a minimum beside that path, and every method's highest free energy is on that same path, which needn't be the lowest by the other methods. These calculations missed their check against measurements. ωB97M-V's barriers are 13 kJ/mol (17%) off on average for molecules in water, and order 49 of 53 clearly different pairs rightly, but its differences are about as far off as the measured ones are large. Against films' etch rates it's 27 kJ/mol (30%) off for Si, Ge and their compounds, and 44 (54%) too low for metals' oxides. It orders only 24 of 35 clear pairs of films rightly, and wrongly makes nitride faster than silica in dilute HF, and Ge slower than Si in H₂O₂.", "A metal starts with at most four neighbours here, fewer than it has in many solids, and so may react far more easily than its film. Its levels include its uptake of water, which is taken to be fast, so they aren't like for like with a nonmetal's. It can take up only the case's own few waters, which it shares with any second metal, so it may still have too few."], "members": [{"member": "Si(OH)₃–OAl(OH)₂(H₂O)", "ωB97M-V": 28.0, "PBE0-D3(BJ)": 28.4, "r²SCAN-D4": 15.2, "LC-ωPBE-D3(BJ)": 27.7, "ωB97M-V in C-PCM": 32.3}, {"member": "Si(OH)₃–OAl(OH)₃⁻", "ωB97M-V": 60.1, "PBE0-D3(BJ)": 55.7, "r²SCAN-D4": 41.1, "LC-ωPBE-D3(BJ)": 58.9, "ωB97M-V in C-PCM": 58.9}, {"member": "Si(OH)₃–OGa(OH)₂(H₂O)", "ωB97M-V": 41.8, "PBE0-D3(BJ)": 37.5, "r²SCAN-D4": 23.8, "LC-ωPBE-D3(BJ)": 41.4, "ωB97M-V in C-PCM": 44.2}, {"member": "Si(OH)₃–OTi(OH)₃", "ωB97M-V": 27.9, "PBE0-D3(BJ)": 44.7, "r²SCAN-D4": 28.8, "LC-ωPBE-D3(BJ)": 36.7, "ωB97M-V in C-PCM": 26.3}, {"member": "Si(OH)₃–OZr(OH)₃", "ωB97M-V": 9.8, "PBE0-D3(BJ)": 27.9, "LC-ωPBE-D3(BJ)": 16.9}, {"member": "Si(OH)₃–OHf(OH)₃", "PBE0-D3(BJ)": 13.2, "r²SCAN-D4": -8.6, "LC-ωPBE-D3(BJ)": 3.3, "ωB97M-V in C-PCM": -19.7}, {"member": "Si(OH)₃–OSn(OH)₃", "ωB97M-V": 3.6, "PBE0-D3(BJ)": 11.8, "r²SCAN-D4": -14.1, "LC-ωPBE-D3(BJ)": 5.1, "ωB97M-V in C-PCM": -1.7}]}, {"quantity": "the free energy of the whole reaction with the neutral reagent, between separate molecules with no explicit water at 25 °C, in kJ/mol", "methods_and_checks": ["Each cluster is a free molecule, whose name gives the bond that breaks after a dash, or as atoms 1 and 2 of its SMILES, and one step's rate isn't a film's etch rate. The functionals' values are def2-TZVPD single points by PySCF 2.15.1, in SMD water unless another continuum is named, on B3LYP-D4's structures, which a learned potential proposed, and with B3LYP-D4's vibrations. Any CCSD(T) is Psi4 1.11's DLPNO, with MP2's correction to the basis limit and ωB97M-V's solvation. The separate reactants are the cluster alone, and the etchant with its waters, each at 1 mol/L but for water, which is pure.", "Against eight measured equilibria, ωB97M-V's net reactions are 28 kJ/mol (109%) too favourable for the four in which HF replaces a borate's OH, and 6 (47%) off on average for the rest.", "Against the NBS tables (Wagman et al., J. Phys. Chem. Ref. Data 11, Suppl. 2, 1982), ωB97M-V in SMD hydrates a lone HF 14 kJ/mol (43%) too weakly, and a water 4 kJ/mol (16%) too strongly, which by itself makes the side with HF too high."], "members": [{"member": "Si(OH)₃–OAl(OH)₂(H₂O)", "ωB97M-V": -18.2, "PBE0-D3(BJ)": -14.5, "r²SCAN-D4": -18.6, "LC-ωPBE-D3(BJ)": -15.2, "CCSD(T)": -17.7, "ωB97M-V in C-PCM": -8.9}, {"member": "Si(OH)₃–OAl(OH)₃⁻", "ωB97M-V": -10.3, "PBE0-D3(BJ)": -7.5, "r²SCAN-D4": -10.8, "LC-ωPBE-D3(BJ)": -8.1, "CCSD(T)": -10.2, "ωB97M-V in C-PCM": -0.2}, {"member": "Si(OH)₃–OGa(OH)₂(H₂O)", "ωB97M-V": -23.9, "PBE0-D3(BJ)": -20.4, "r²SCAN-D4": -24.4, "LC-ωPBE-D3(BJ)": -20.9, "CCSD(T)": -24.7, "ωB97M-V in C-PCM": -15.3}, {"member": "Si(OH)₃–OTi(OH)₃", "ωB97M-V": -31.1, "PBE0-D3(BJ)": -27.8, "r²SCAN-D4": -32.6, "LC-ωPBE-D3(BJ)": -28.3, "CCSD(T)": -26.4, "ωB97M-V in C-PCM": -29.3}, {"member": "Si(OH)₃–OZr(OH)₃", "ωB97M-V": -21.4, "PBE0-D3(BJ)": -19.5, "r²SCAN-D4": -25.3, "LC-ωPBE-D3(BJ)": -18.1, "CCSD(T)": -19.3, "ωB97M-V in C-PCM": -19.4}, {"member": "Si(OH)₃–OHf(OH)₃", "ωB97M-V": -19.0, "PBE0-D3(BJ)": -17.5, "r²SCAN-D4": -23.0, "LC-ωPBE-D3(BJ)": -16.0, "CCSD(T)": -17.5, "ωB97M-V in C-PCM": -16.3}, {"member": "Si(OH)₃–OSn(OH)₃", "ωB97M-V": -40.5, "PBE0-D3(BJ)": -38.7, "r²SCAN-D4": -43.3, "LC-ωPBE-D3(BJ)": -37.7, "CCSD(T)": -40.5, "ωB97M-V in C-PCM": -37.1}], "agreement": {"margin": 4.0, "all methods": {"on_each_member's_sign": {"agree": 6, "disagree": 0, "too_close_to_tell": 1}, "on_each_pair's_order": {"agree": 15, "disagree": 1, "too_close_to_tell": 5}}, "PBE0-D3(BJ) against ωB97M-V": {"on_each_member's_sign": {"agree": 7, "disagree": 0}, "on_each_pair's_order": {"agree": 16, "disagree": 0, "too_close_to_tell": 5}, "mean_difference": 2.64, "mean_absolute_difference_as_percent_of_the_mean_size": 11.3, "mean_absolute_difference_in_changes_between_members_as_percent_of_their_mean_size": 9.4}, "r²SCAN-D4 against ωB97M-V": {"on_each_member's_sign": {"agree": 7, "disagree": 0}, "on_each_pair's_order": {"agree": 16, "disagree": 0, "too_close_to_tell": 5}, "mean_difference": -1.94, "mean_absolute_difference_as_percent_of_the_mean_size": 8.3, "mean_absolute_difference_in_changes_between_members_as_percent_of_their_mean_size": 16.4}, "LC-ωPBE-D3(BJ) against ωB97M-V": {"on_each_member's_sign": {"agree": 7, "disagree": 0}, "on_each_pair's_order": {"agree": 17, "disagree": 0, "too_close_to_tell": 4}, "mean_difference": 2.87, "mean_absolute_difference_as_percent_of_the_mean_size": 12.2, "mean_absolute_difference_in_changes_between_members_as_percent_of_their_mean_size": 3.2}, "CCSD(T) against ωB97M-V": {"on_each_member's_sign": {"agree": 7, "disagree": 0}, "on_each_pair's_order": {"agree": 16, "disagree": 0, "too_close_to_tell": 5}, "mean_difference": 1.16, "mean_absolute_difference_as_percent_of_the_mean_size": 5.9, "mean_absolute_difference_in_changes_between_members_as_percent_of_their_mean_size": 18.2}, "ωB97M-V in C-PCM against ωB97M-V": {"on_each_member's_sign": {"agree": 6, "disagree": 0, "too_close_to_tell": 1}, "on_each_pair's_order": {"agree": 16, "disagree": 0, "too_close_to_tell": 5}, "mean_difference": 5.41, "mean_absolute_difference_as_percent_of_the_mean_size": 23.1, "mean_absolute_difference_in_changes_between_members_as_percent_of_their_mean_size": 37.4}}}]}